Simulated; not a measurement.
{"title": "Infrared bands before and after a step. Ligand exchange on a hydrogen-ended face, on Ge(100)-(2×1), with one H on each dimer atom: Hf(NMe₂)₄ binds at Ge–H and loses NMe₂ as HNMe₂", "sort": "ligand exchange on a hydrogen-ended face", "process": "Steps of this sort occur in a precursor's half-cycle of atomic layer deposition. These molecules and this surface are one of many combinations that were calculated for comparison, and need not be a working process.", "equation": "Ge–H* + Hf(NMe₂)₄ → Ge–Hf(NMe₂)₃* + HNMe₂", "notation": "A star marks what is bound to the surface. NMe₂ is dimethylamido.", "surface": "Ge(100)-(2×1), with one H on each dimer atom", "molecules": ["Hf(NMe₂)₄, tetrakis(dimethylamido)hafnium (TDMAH)", "HNMe₂, dimethylamine"], "series": [{"series": "on several surfaces: Hf(NMe₂)₄ binds at X–H and loses NMe₂ as HNMe₂", "what_changes": "the surface", "here": "Ge(100)-(2×1), with one H on each dimer atom"}, {"series": "on Ge(100)-(2×1), with one H on each dimer atom: M(NMe₂)₄ binds at Ge–H and loses NMe₂ as HNMe₂", "what_changes": "the central atom M", "here": "Hf"}, {"series": "on Ge(100)-(2×1), with one H on each dimer atom: HfL₄ binds at Ge–H and loses L as HL", "what_changes": "the ligand L", "here": "NMe₂"}], "method": {"structures": "The slab was cut from the bulk crystal, with 7 atomic layers and an H-capped back. The lowest 2 layers and their H are held. The cell has r²SCAN+rVV10's own lattice constants. A learned potential (or in a few steps a rule) proposed the step's product, and r²SCAN+rVV10 in our DFT code relaxed it and the surface before the step. Lower forms may exist. The periodic cell is 11.31 by 11.31 Å at 90°, with about 10 Å of vacuum along z. For this record each method relaxed all but the 32 held atoms again, in that same cell, by our quasi-Newton optimiser on VASP's forces, to 0.015 eV/Å unless a doubt says otherwise.", "dft": "Plane-wave PAW DFT in VASP 6.6.1, with a cutoff of 520 eV, a 2×2 mesh of k-points shifted from Γ by 0.5 and 0.5 of a step, Gaussian smearing of 0.01 eV, a dipole correction, and no spin unless a note says so. The slab's Ge has no semicore shells, but for some or all of the atoms that move. A value is r²SCAN+rVV10's unless it names another method.", "vibrations": "Each method's force constants are from central differences of its forces, at ±0.03 Å, or ±0.015 Å for an H on C, N, O, F or another H. Only the atoms whose positions are listed move: the added and the reacting groups, some other groups whose bond to H the step stretches, shortens or turns, and some of the atoms that hold them. The others are held in place, and atoms that a translation of the slab relates share their constants.", "bands": "A band gathers nearby modes with one assignment, and gives their summed intensity and their mean wavenumber, weighted by the intensities of r²SCAN+rVV10's modes. Another method's modes, and those with every moving H replaced by D, are matched by overlap, and left out where that is poor. Modes under 300 cm⁻¹ aren't given, nor the slab's own, nor most that are dark because like groups move out of phase. A band's coupling is the kinetic energy that the held neighbours would have as free masses, as a share of its own. It's stated from 4%, where the band is less sure, and the band is left out from 8%, or from 30% for a ligand's own motion. Some that are given still lie among the slab's own phonons, and would mix with them.", "assignments": "Our code makes the assignments, by each bond's share of the potential energy and the bends' kinetic energies. Shares are rough for bends, and for bonds in a ring or a bridge, so a name with a share under half is unsure too. “On” lists a group's bonded neighbours, and a dash says nothing of a bond's order. Symmetric and antisymmetric compare a bridge's bonds to like atoms, and otherwise the like bonds of the atom that is named first. A skeletal bend changes the directions of the named atom's bonds to heavy atoms. Its share is scaled down above 1100 cm⁻¹, where such motion is mostly recoil. A force constant is the Cartesian one between the bond's two atoms, along the bond, and not a valence one.", "intensities": "An intensity is the usual double-harmonic one, per mole of cells, for only the named directions of the field. The normal one is from the slope of the whole cell's dipole, so it includes the slab's screening, and is that for a field in the vacuum. That slope is found from the forces in fields of ±0.1 V/Å. The in-plane one sums both directions, from PBEsol's Born charges by perturbation theory, with no dipole correction. These are rough on so few k-points, and what their sum misses zero by is taken off the slab's own heavy atoms. ", "anharmonicity": "“With anharmonicity” is an estimate for stretches of H, which takes each bond as a Morse oscillator whose exponent is from DFT's forces at ±0.06 Å, with one exponent for all of a carbon's H. It's rough for hydrogen-bonded groups."}, "known_errors": ["Against 31 measured bands of groups on semiconductors, r²SCAN+rVV10's wavenumbers (with anharmonicity for stretches of H, and otherwise harmonic) are a median 0.6% off, or 12 cm⁻¹, with 12 too high. 30 are within 6%, and the worst is 7% off. Of 23 differences of 20 cm⁻¹ or more between like bands, 23 have the right sign, and their median error is 30%. That passed our marks, which were a median of 2.5%, nine in ten within 6%, four signs in five, and differences to 50%.", "Intensities weren't checked on surfaces. In 21 measured bands of 8 small gases, r²SCAN+rVV10's are a median 18% off, and lie between 0.7 and 1.6 times the measured ones, which are themselves unsure by 10 to 20%.", "On 10 structures, letting one more shell of atoms move moved the bands above 1200 cm⁻¹ by a median of under 0.1% (at most 0.9%), and moved or split the lower ones by a median 0.7% (at most 7.4%). The former's intensities of over 10 km/mol changed by a median of under 1% (at most 87%).", "On 10 structures, a cutoff of 800 eV with finer grids (or on a metal a finer k-mesh and semicore shells) moved the bands above 1200 cm⁻¹ by a median 0.4% (at most 0.9%), and moved or split the lower ones by a median 0.2% (at most 2.1%). The former's intensities of over 10 km/mol changed by a median 3% (at most 25%).", "Wavenumbers are unscaled, and are for this one structure at rest, with its periodic images moving in phase. Overtones, Fermi resonances, line widths, temperature, other conformers and sites, and coupling to groups that are held are all left out."], "before_the_step": {"moving_atoms": "Ge₄H₄", "modes_given": "12 of 24", "bands": [{"assignment": "Ge–H stretch of GeH on three Ge", "at": "Ge50 Ge52 Ge53 Ge56", "modes": 4, "harmonic_per_cm": {"r²SCAN+rVV10": 2059, "rev-vdW-DF2": 1966, "PBEsol": 1997}, "range_per_cm": [2054, 2063], "by_field_per_cm": {"normal": 2063, "in_plane": 2055}, "with_anharmonicity_per_cm": 1977, "harmonic_with_D_per_cm": 1466, "bond_Å": {"r²SCAN+rVV10": 1.541, "rev-vdW-DF2": 1.557, "PBEsol": 1.549}, "force_constant_eV_per_Å2": 15.0}, {"assignment": "bend of GeH on three Ge", "at": "Ge50 Ge52 Ge53 Ge56", "modes": 8, "harmonic_per_cm": {"r²SCAN+rVV10": 551, "rev-vdW-DF2": 517, "PBEsol": 528}, "range_per_cm": [541, 562], "harmonic_with_D_per_cm": 394, "normal_intensity_km_per_mol": {"r²SCAN+rVV10": 1.2, "rev-vdW-DF2": 1.1, "PBEsol": 0.9}}], "agreement": "rev-vdW-DF2's wavenumbers lie a mean 5.3% below r²SCAN+rVV10's. PBEsol's wavenumbers lie a mean 3.6% below r²SCAN+rVV10's.", "positions_Å": "Ge50 9.02 7.95 14.04; Ge52 7.95 3.36 14.04; Ge53 10.78 6.19 14.04; Ge56 3.36 2.30 14.04; H74 8.64 8.33 15.48; H76 8.33 2.98 15.48; H77 11.16 5.81 15.49; H80 2.98 2.68 15.48"}, "after_the_step": {"moving_atoms": "HfGe₄C₆H₂₁N₃", "modes_given": "70 of 105", "bands": [{"assignment": "antisymmetric C–H stretch of CH₃ on N", "at": "C93 C102 C111", "modes": 3, "harmonic_per_cm": {"r²SCAN+rVV10": 3082, "rev-vdW-DF2": 3003, "PBEsol": 3012}, "range_per_cm": [3078, 3086], "with_anharmonicity_per_cm": 2954, "harmonic_with_D_per_cm": 2281, "normal_intensity_km_per_mol": {"r²SCAN+rVV10": 5.1, "rev-vdW-DF2": 4.7, "PBEsol": 3.2}, "in_plane_intensity_km_per_mol": {"PBEsol": 47}, "bond_Å": {"r²SCAN+rVV10": 1.093, "rev-vdW-DF2": 1.101, "PBEsol": 1.104}, "force_constant_eV_per_Å2": 29.7}, {"assignment": "antisymmetric C–H stretch of CH₃ on N", "at": "C91 C93 C100 C102 C109 C111", "modes": 9, "harmonic_per_cm": {"r²SCAN+rVV10": 2988, "rev-vdW-DF2": 2908, "PBEsol": 2915}, "range_per_cm": [2976, 3012], "with_anharmonicity_per_cm": 2856, "harmonic_with_D_per_cm": 2213, "normal_intensity_km_per_mol": {"r²SCAN+rVV10": 110, "rev-vdW-DF2": 100, "PBEsol": 92}, "in_plane_intensity_km_per_mol": {"PBEsol": 430}, "bond_Å": {"r²SCAN+rVV10": 1.101, "rev-vdW-DF2": 1.109, "PBEsol": 1.112}, "force_constant_eV_per_Å2": 27.6}, {"assignment": "symmetric C–H stretch of CH₃ on N", "at": "C91 C93 C100 C102 C109 C111", "modes": 6, "harmonic_per_cm": {"r²SCAN+rVV10": 2940, "rev-vdW-DF2": 2864, "PBEsol": 2868}, "range_per_cm": [2914, 2949], "by_field_per_cm": {"normal": 2945, "in_plane": 2939}, "with_anharmonicity_per_cm": 2810, "harmonic_with_D_per_cm": 2110, "normal_intensity_km_per_mol": {"r²SCAN+rVV10": 79, "rev-vdW-DF2": 80, "PBEsol": 71}, "in_plane_intensity_km_per_mol": {"PBEsol": 420}, "bond_Å": {"r²SCAN+rVV10": 1.101, "rev-vdW-DF2": 1.109, "PBEsol": 1.112}, "force_constant_eV_per_Å2": 27.6}, {"assignment": "Ge–H stretch of GeH on three Ge", "at": "Ge52 Ge53 Ge56", "modes": 3, "harmonic_per_cm": {"r²SCAN+rVV10": 2027, "rev-vdW-DF2": 1931, "PBEsol": 1963}, "range_per_cm": [2019, 2038], "by_field_per_cm": {"normal": 2030, "in_plane": 2025}, "with_anharmonicity_per_cm": 1944, "harmonic_with_D_per_cm": 1443, "bond_Å": {"r²SCAN+rVV10": 1.547, "rev-vdW-DF2": 1.563, "PBEsol": 1.555}, "force_constant_eV_per_Å2": 14.6}, {"assignment": "antisymmetric deformation of CH₃ on N", "at": "C91 C93 C100 C102 C109 C111", "modes": 12, "harmonic_per_cm": {"r²SCAN+rVV10": 1470, "rev-vdW-DF2": 1427, "PBEsol": 1405}, "range_per_cm": [1420, 1507], "harmonic_with_D_per_cm": 1056, "normal_intensity_km_per_mol": {"r²SCAN+rVV10": 22, "rev-vdW-DF2": 17, "PBEsol": 24}, "in_plane_intensity_km_per_mol": {"PBEsol": 150}}, {"assignment": "umbrella of CH₃ on N", "at": "C91 C93 C100 C102 C109 C111", "modes": 6, "harmonic_per_cm": {"r²SCAN+rVV10": 1445, "rev-vdW-DF2": 1405, "PBEsol": 1382}, "range_per_cm": [1423, 1456], "by_field_per_cm": {"normal": 1454, "in_plane": 1443}, "harmonic_with_D_per_cm": 1095, "normal_intensity_km_per_mol": {"r²SCAN+rVV10": 7.0, "rev-vdW-DF2": 8.2, "PBEsol": 9.2}, "in_plane_intensity_km_per_mol": {"PBEsol": 53}}, {"assignment": "rock of CH₃ on N", "at": "C91 C93 C100 C102 C109 C111", "share_percent": 58, "mixed_with": "antisymmetric deformation of CH₃ on N (18%)", "modes": 3, "harmonic_per_cm": {"r²SCAN+rVV10": 1283, "rev-vdW-DF2": 1245, "PBEsol": 1244}, "range_per_cm": [1283, 1287], "normal_intensity_km_per_mol": {"r²SCAN+rVV10": 14, "rev-vdW-DF2": 13, "PBEsol": 18}, "in_plane_intensity_km_per_mol": {"PBEsol": 150}}, {"assignment": "antisymmetric N–C stretch of CH₃ on N", "at": "C91 C93 C100 C102 C109 C111", "share_percent": 77, "modes": 3, "harmonic_per_cm": {"r²SCAN+rVV10": 1183, "rev-vdW-DF2": 1155, "PBEsol": 1181}, "range_per_cm": [1177, 1188], "normal_intensity_km_per_mol": {"r²SCAN+rVV10": 22, "rev-vdW-DF2": 18, "PBEsol": 12}, "in_plane_intensity_km_per_mol": {"PBEsol": 98}, "bond_Å": {"r²SCAN+rVV10": 1.447, "rev-vdW-DF2": 1.453, "PBEsol": 1.443}, "force_constant_eV_per_Å2": 20.6}, {"assignment": "rock of CH₃ on N", "at": "C91 C93 C100 C102 C109 C111", "modes": 3, "harmonic_per_cm": {"r²SCAN+rVV10": 1148, "rev-vdW-DF2": 1112, "PBEsol": 1098}, "range_per_cm": [1145, 1150], "harmonic_with_D_per_cm": 923, "normal_intensity_km_per_mol": {"r²SCAN+rVV10": 5.2, "rev-vdW-DF2": 6.0, "PBEsol": 4.2}, "in_plane_intensity_km_per_mol": {"PBEsol": 4.2}}, {"assignment": "rock of CH₃ on N", "at": "C91 C93 C100 C102 C109 C111", "modes": 6, "harmonic_per_cm": {"r²SCAN+rVV10": 1082, "rev-vdW-DF2": 1049, "PBEsol": 1038}, "range_per_cm": [1078, 1098], "harmonic_with_D_per_cm": 832, "normal_intensity_km_per_mol": {"r²SCAN+rVV10": 2.3, "rev-vdW-DF2": 1.7, "PBEsol": 0.6}, "in_plane_intensity_km_per_mol": {"PBEsol": 12}}, {"assignment": "symmetric N–C stretch of CH₃ on N", "at": "C91 C93 C100 C102 C109 C111", "share_percent": 75, "modes": 3, "harmonic_per_cm": {"r²SCAN+rVV10": 958, "rev-vdW-DF2": 935, "PBEsol": 951}, "range_per_cm": [953, 972], "by_field_per_cm": {"normal": 965, "in_plane": 958}, "harmonic_with_D_per_cm": 830, "normal_intensity_km_per_mol": {"r²SCAN+rVV10": 17, "rev-vdW-DF2": 17, "PBEsol": 16}, "in_plane_intensity_km_per_mol": {"PBEsol": 320}, "bond_Å": {"r²SCAN+rVV10": 1.45, "rev-vdW-DF2": 1.455, "PBEsol": 1.446}, "force_constant_eV_per_Å2": 20.1}, {"assignment": "bend of GeH on three Ge", "at": "Ge52 Ge53 Ge56", "modes": 6, "harmonic_per_cm": {"r²SCAN+rVV10": 557, "rev-vdW-DF2": 522, "PBEsol": 530}, "range_per_cm": [548, 582], "harmonic_with_D_per_cm": 398, "normal_intensity_km_per_mol": {"r²SCAN+rVV10": 0.9, "rev-vdW-DF2": 1.5, "PBEsol": 0.9}}, {"assignment": "antisymmetric Hf–N stretch of N on two C and Hf", "at": "N92 N101 N110", "share_percent": 47, "mixed_with": "rock of CH₃ on N (26%); symmetric N–C stretch of CH₃ on N (17%)", "modes": 2, "harmonic_per_cm": {"r²SCAN+rVV10": 547, "rev-vdW-DF2": 532, "PBEsol": 531}, "harmonic_with_D_per_cm": 486, "normal_intensity_km_per_mol": {"r²SCAN+rVV10": 1.8, "rev-vdW-DF2": 1.0, "PBEsol": 0.6}, "bond_Å": {"r²SCAN+rVV10": 2.003, "rev-vdW-DF2": 2.013, "PBEsol": 2.002}, "force_constant_eV_per_Å2": 20.5}, {"assignment": "symmetric Hf–N stretch of N on two C and Hf", "at": "N101 N110", "share_percent": 49, "mixed_with": "rock of CH₃ on N (29%); symmetric N–C stretch of CH₃ on N (20%)", "modes": 1, "harmonic_per_cm": {"r²SCAN+rVV10": 541, "rev-vdW-DF2": 526, "PBEsol": 524}, "harmonic_with_D_per_cm": 480, "bond_Å": {"r²SCAN+rVV10": 2.004, "rev-vdW-DF2": 2.014, "PBEsol": 2.004}, "force_constant_eV_per_Å2": 20.5}, {"assignment": "torsion of CH₃ on N", "at": "C91 C100", "share_percent": 64, "mixed_with": "skeletal bend at Hf on Ge and three N (16%)", "modes": 3, "harmonic_per_cm": {"r²SCAN+rVV10": 319, "rev-vdW-DF2": 303, "PBEsol": 298}, "range_per_cm": [314, 338], "by_field_per_cm": {"normal": 321, "in_plane": 315}, "normal_intensity_km_per_mol": {"r²SCAN+rVV10": 13, "rev-vdW-DF2": 12, "PBEsol": 12}, "in_plane_intensity_km_per_mol": {"PBEsol": 18}}, {"assignment": "skeletal bend at N on two C and Hf", "at": "N101", "share_percent": 35, "mixed_with": "skeletal bend at Hf on Ge and three N (31%); torsion of CH₃ on N (23%)", "modes": 1, "harmonic_per_cm": {"r²SCAN+rVV10": 300, "rev-vdW-DF2": 289, "PBEsol": 287}}], "agreement": "rev-vdW-DF2's wavenumbers lie a mean 3.3% below r²SCAN+rVV10's, and it agrees on the order of 13 of 13 pairs of bands 20 to 200 cm⁻¹ apart. PBEsol's wavenumbers lie a mean 3.3% below r²SCAN+rVV10's, and it agrees on the order of 13 of 13 pairs of bands 20 to 200 cm⁻¹ apart."}, "difference_spectrum": {"about": "r²SCAN+rVV10's harmonic spectrum of the moving groups alone, after the step less before, for a field along the normal, with Gaussian lines 20 cm⁻¹ wide at half height. These are its largest peaks above 1030 cm⁻¹ that come from the bands given, each as the km/mol of one line of the same height. A band that only shifts makes a loss beside a gain, though one of the two can be too low or too weak to be listed. Gases aren't included. Nor are any groups that were held, whose intensities can change by as much or more, as an adsorbate screens or turns them.", "peaks": [{"per_cm": 3078, "gain": 4.9, "mostly": "antisymmetric C–H stretch of CH₃ on N"}, {"per_cm": 2989, "gain": 100, "mostly": "antisymmetric C–H stretch of CH₃ on N"}, {"per_cm": 2948, "gain": 69, "mostly": "symmetric C–H stretch of CH₃ on N"}, {"per_cm": 2915, "gain": 7.2, "mostly": "symmetric C–H stretch of CH₃ on N"}, {"per_cm": 2063, "mostly": "Ge–H stretch of GeH on three Ge"}, {"per_cm": 2030, "mostly": "Ge–H stretch of GeH on three Ge"}, {"per_cm": 1503, "gain": 3.7, "mostly": "antisymmetric deformation of CH₃ on N"}, {"per_cm": 1461, "gain": 14, "mostly": "umbrella of CH₃ on N"}, {"per_cm": 1287, "gain": 13, "mostly": "rock of CH₃ on N"}, {"per_cm": 1181, "gain": 18, "mostly": "antisymmetric N–C stretch of CH₃ on N"}, {"per_cm": 1150, "gain": 5.2, "mostly": "rock of CH₃ on N"}, {"per_cm": 1080, "gain": 2.2, "mostly": "rock of CH₃ on N"}], "held_groups": "By PBEsol's forces in fields of ±0.1 V/Å, and with each bond as a local mode, the held bonds' stretches' summed normal intensity goes from 102 to 71 km/mol for 4 Ge–H."}, "run_times": ["r²SCAN+rVV10 relaxation in VASP, after a rough warm-up in PBEsol, 2 runs (80 to 107 atoms): 1,346 to 2,038 s each on 32 vCPUs (AMD EPYC).", "r²SCAN+rVV10 force constants and dipole derivatives by finite differences in VASP, after a rough warm-up in PBEsol, 13 runs (80 to 107 atoms): 2,102 to 11,478 s each on 32 vCPUs (AMD EPYC, Intel Xeon).", "r²SCAN+rVV10 forces in two fields along the normal in VASP, after a rough warm-up in PBEsol, 2 runs (80 to 107 atoms): 653 to 1,656 s each on 32 vCPUs (AMD EPYC, Intel Xeon).", "rev-vdW-DF2 relaxation in VASP, after a rough warm-up in PBEsol, 2 runs (80 to 107 atoms): 1,293 to 4,035 s each on 16 vCPUs (AMD EPYC).", "rev-vdW-DF2 force constants and dipole derivatives by finite differences in VASP, after a rough warm-up in PBEsol, 10 runs (80 to 107 atoms): 2,395 to 13,166 s each on 16 vCPUs (AMD EPYC, Intel Xeon).", "rev-vdW-DF2 forces in two fields along the normal in VASP, after a rough warm-up in PBEsol, 2 runs (80 to 107 atoms): 773 to 1,201 s each on 16 vCPUs (AMD EPYC).", "PBEsol relaxation in VASP, after a rough warm-up in PBEsol, 2 runs (80 to 107 atoms): 372 to 1,587 s each on 16 vCPUs (AMD EPYC).", "PBEsol force constants and dipole derivatives by finite differences in VASP, after a rough warm-up in PBEsol, 9 runs (80 to 107 atoms): 1,417 to 10,495 s each on 16 vCPUs (AMD EPYC, Intel Xeon).", "PBEsol Born charges by perturbation theory in VASP, after a rough warm-up in PBEsol, 2 runs (80 to 107 atoms): 3,202 to 7,356 s each on 16 vCPUs (AMD EPYC).", "PBEsol forces in two fields along the normal in VASP, after a rough warm-up in PBEsol, 2 runs (80 to 107 atoms): 665 to 746 s each on 16 vCPUs (AMD EPYC)."]}